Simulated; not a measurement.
{"formula": "Cu3GeF8", "space_group": "C222", "property": "orbital make-up of the electronic states", "method": {"name": "r²SCAN+U (U = 3 eV on Cu), with Löwdin's projections of the states", "program": "our DFT code", "known_error": "In our tests on eleven compounds of Cr to Ni, VASP's U, which acts on other orbitals than our DFT code's, gave the d states 1 to 9 points more of the valence edge, in one made the lowest empty state another band's, and moved the d states' centre up by up to 0.4 eV and the anion's p down by up to 0.6 in the five where those were compared, while another choice of orbitals often changes a share by 10 to 60% of itself."}, "notes": ["Our DFT code projects the states on free atoms' orbitals, made orthogonal by Löwdin's method, and our own script averages over energy, so counts and shares are approximate.", "A shell's centre is the mean energy of the middle 80% of its filled states, over all its element's atoms, and its marks are the means around their 10% and 90% points. Its count includes its share of the bonds, so a formally empty shell has one too.", "What a shell has below the lowest energy that is counted, as in the 2s bands of N, O and F, is left out, so its count can be short.", "Energies are from the Fermi level, and states are counted down to −12 eV, or −17 for Ge 4s. A shell may have gaps between its marks, so its centre is a mean and needn't be a level. Weight in a distant band can pull a mark far out, and the centre too.", "The U lowers the filled states of the shell that it acts on and raises the empty ones, so these figures depend on its size.", "Densities of states are of both spins, and are converged to about 5%, except beside narrow peaks and in dips. Those at the Fermi level are averaged over about 0.1 eV, so beside a steep edge they take in its tail.", "The rest of the states lies in shells that aren't named, such as most elements' outer s, or in no orbital, as between the atoms. Most metals' empty p shells aren't projected on, so their neighbours' counts and shares take in part of that weight.", "The remaining notes are on the crystal's structure and ground state.", "r²SCAN+U can choose the wrong magnetic order, or give one to a crystal that really has none."], "caution": "The crystal's structure or ground state is in some doubt; see the notes after the results.", "structure": {"cell": {"a": 5.324, "b": 9.936, "c": 6.221}, "sites": [["Cu", "2a", 0, 0, 0], ["Cu", "4k", 0.25, 0.25, 0.7666], ["Ge", "2d", 0, 0, 0.5], ["F", "4g", 0, 0.1913, 0], ["F", "4h", 0, 0.1841, 0.5], ["F", "8l", 0.2354, 0.0064, 0.7071]], "relaxed_in": "r²SCAN+U (U = 3 eV on Cu)", "starting_structure": "a calculated one from the Alexandria database"}, "values": {"filled_shells": {"Cu 3d": {"electrons_per_atom": 9.7, "centre_eV": -2.28, "lower_mark_eV": -5.1, "upper_mark_eV": -1.1}, "Ge 4s": {"electrons_per_atom": 0.5, "centre_eV": -10.94, "lower_mark_eV": -11.0, "upper_mark_eV": -10.9}, "Ge 4p": {"electrons_per_atom": 0.7, "centre_eV": -8.31, "lower_mark_eV": -8.4, "upper_mark_eV": -7.1}, "F 2p": {"electrons_per_atom": 5.6, "centre_eV": -6.23, "lower_mark_eV": -8.2, "upper_mark_eV": -4.5}}, "states_at_the_fermi_level_per_eV_per_atom": 0.45, "mean_states_per_eV_per_atom_in_ranges_from_the_fermi_level": {"−1.5 to 0 eV": 0.34, "−0.3 to 0 eV": 0.26, "0 to 0.3 eV": 0.27, "0 to 1.5 eV": 0.056}, "shares_at_the_fermi_level_percent": {"Cu 3d": 80, "F 2p": 16, "the rest": 4}, "states_at_the_fermi_level_per_eV_per_atom_of_its_element": {"Cu 3d": 1.44, "Ge 4s": 0.005, "Ge 4p": 0.003, "F 2p": 0.11}}, "ground_state": {"method": "r²SCAN+U", "program": "our DFT code", "energy_above_hull_meV_per_atom": 116, "magnetic_order": "ferromagnetic"}, "notes_on_the_results": {"notes": ["Within 1.5 eV of the Fermi level the density of states, per eV and atom and averaged over about 0.1 eV, is highest (1.58) at the lower end of that range. Unaveraged, it is under 0.002, as in a gap or a very light band, from about +0.27 to +1.32 eV.", "The remaining notes are on the crystal's structure and ground state.", "The lowest calculated mixture of competing phases rests on the fitted energy of Cu, with which that metal's compounds are usually off by 0.1 eV for each of its atoms, and seldom by over 0.3. Alloys and other metal-rich compounds of Cu are left out in r²SCAN+U, and one of them might lower the mixture.", "The electrons with a U may settle in several states, and this is the lowest that a search found in this cell.", "The ground state's Fermi level lies about 0.2 eV below a gap of about 1.1 eV, with 1 hole between them for every 12 atoms.", "The crystal comes out as a metal with its U, which suits insulators: a U favours moments, and an order of charges or orbitals that would open a gap can be missed."]}, "run_times": {"this_property": ["Our DFT code, r²SCAN+U single point with density of states (12 atoms, 384 k-points, 2,156-point k-mesh for the density of states, spin-polarised): 2.0 min on 16 vCPUs (AMD EPYC)."]}}